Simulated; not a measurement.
{"formula": "Na2CaPuF8", "space_group": "I-4m2", "property": "relaxed structure and formation energy", "method": {"name": "r²SCAN", "program": "dft", "known_error": "On compounds of Pa to Cm in our tests, with or without rVV10, it missed over 50 measured formation enthalpies by 0.07 to 0.08 eV per atom and 147 volumes by 2.2% on average."}, "notes": ["A learned potential took the relaxation's first steps, and DFT finished it. No distortion of lower symmetry was looked for, except any that an order of spins or orbitals brings, so the crystal may be unstable against one.", "The values with spin–orbit coupling rest on a further run, with no atom moved and the spins started along c. All the others leave it out. With Pa to Cm we haven't tested the coupling's effect on the formation energy against measurement, and it can differ much between functionals and between programs.", "The hull is built from a list of measured and predicted phases of these elements, in the same method. Most of those were relaxed by a learned potential and then loosely by DFT, which in a few left the potential's cell as it was.", "In our tests the cohesive energies of Th to Cm missed by up to 1 eV per atom.", "The density takes Pu's mass number as 244.", "A label such as Na1 counts that element's sites, in the structure's order.", "The formation energy is relative to bcc Na, fcc Ca, distorted δ-Pu (not its usual form, antiferromagnetic in r²SCAN, unlike the real metal) and F₂ molecules.", "Our list of phases has no other structure of this formula, so none was compared.", "A partly filled 5f shell has several states in r²SCAN, and a calculation can end in one that is up to 0.1 eV per atom above the lowest, with another gap and another ranking of the magnetic orders.", "The moments on plutonium are the spins alone, without the orbital moment, which opposes the spin and is usually as large or larger. The real moments on plutonium, and their order, may be quite different, or they may vanish.", "Plutonium has no stable isotope, so this crystal is radioactive.", "r²SCAN can choose the wrong magnetic order, or give one to a crystal that really has none."], "caution": "Some of these results are doubtful; see the notes after them.", "values": {"formation_energy_eV_per_atom": -3.733, "energy_above_hull_meV_per_atom": 0, "cohesive_energy_eV_per_atom": 4.94, "band_gap_eV": 1.77, "gap_is_direct": false, "least_direct_gap_eV": 1.8, "density_g_per_cm3": 4.99, "volume_Å3_per_atom": 13.38, "magnetic_order": "ferromagnetic", "kind_of_order_is_decided_in_this_method": false, "net_moment_μB_per_formula_unit": 4.0, "formation_energy_with_spin_orbit_eV_per_atom": -3.745, "band_gap_with_spin_orbit_eV": 1.7, "dimensions_of_bonding": 3, "is_polar": false, "nearest_neighbours_Å": {"Pu–F": 2.26, "Ca–F": 2.35, "Na–F": 2.4}, "neighbours": {"Na1": "8 F at 2.40 Å [NaF₈ cube]", "Na2": "8 F at 2.41 Å [NaF₈ cube]", "Ca": "8 F at 2.35 Å [CaF₈ cube]", "Pu": "8 F at 2.26 Å [PuF₈ cube]", "F": "1 Pu at 2.26 Å, 1 Ca at 2.35 Å and 2 Na at 2.40 and 2.41 Å"}, "shortest_distances_of_other_pairs_Å": {"Na–Ca": 3.84, "Na–Pu": 3.84, "Na–Na": 3.84, "Ca–Pu": 3.84}, "lowest_mixture_of_other_formulas": [{"formula": "Na2PuF6", "space_group": "P-3", "share_of_atoms": 0.75, "formation_energy_eV_per_atom": -3.555, "structure_is_by_analogy": true}, {"formula": "CaF2", "space_group": "Fm-3m", "share_of_atoms": 0.25, "formation_energy_eV_per_atom": -4.245, "structure_is_from": "the Materials Project"}], "energy_above_that_mixture_meV_per_atom": -6}, "structure": {"cell": {"a": 5.431, "c": 10.885}, "sites": [["Na", "2a", 0, 0, 0], ["Na", "2c", 0, 0.5, 0.25], ["Ca", "2b", 0, 0, 0.5], ["Pu", "2d", 0, 0.5, 0.75], ["F", "16j", 0.2349, 0.2578, 0.6279]], "relaxed_in": "r²SCAN", "before_relaxation": {"source": "a calculated one from the Open Quantum Materials Database", "left_out_as_compressed": true, "compared_with": "the relaxed cell, which is over 3% larger"}}, "notes_on_the_results": {"notes": ["The lowest orders that were compared lie within 1 meV per magnetic atom of each other, so in this method the crystal would order only below about 10 K, if at all, unless other pairs of spins couple more strongly.", "Through its 8 F, each Na shares edges with 4 Na, 4 Ca and 4 Pu. Through its 8 F, Ca shares edges with 8 Na and 4 Pu. Through its 8 F, Pu shares edges with 8 Na and 4 Ca.", "The relaxed crystal is itself among the listed phases, one from Alexandria.", "The magnetic order is undecided, since the lowest states are too close to rank with confidence.", "The gap depends on the order: in r²SCAN and on the same k-points, another state, with opposed spins and no net moment, has a gap that is 0.06 eV wider.", "A distortion to a lower symmetry strains the crystal by up to 0.3% and shifts atoms by up to 0.02 Å, which is averaged out in the structure that is given.", "The band gap is indirect, from the zone-boundary point k = (0.5, 0.5, 0) to the zone-boundary point k = (0.5, 0, 0.5). Both edges of the gap belong to the majority spin. The least direct gap within one spin lies at a point near k = (0.43, 0.23, 0). r²SCAN puts the filled 5f levels of plutonium too high and the empty ones too low, so the real gap may be much wider than r²SCAN's, as it was by 1.5 to 2 eV in our tests of three dioxides. Here k is in the reciprocal axes of the conventional cell."]}, "run_times": {"relaxation_and_ground_state": ["The learned potential PET-OMat, first guess at the structure, which DFT may not use (12 atoms): 11 s on 4 vCPUs (AMD EPYC).", "r²SCAN single point, 11 runs (spin-polarised): from 18 s (12 atoms, 75 k-points, light settings) to 3.4 min (24 atoms, 54 k-points, light settings) on 4 vCPUs (Intel Xeon), summing to 13 min.", "r²SCAN single point, 3 runs (24 atoms, spin-polarised): from 29 s to 1.9 min (both of those: 128 k-points) on 16 vCPUs, summing to 3.0 min.", "r²SCAN relaxation (12 atoms, 75 k-points, spin-polarised, 6 steps): 2.1 min on 4 vCPUs (Intel Xeon).", "r²SCAN relaxation (24 atoms, 128 k-points, spin-polarised, 6 steps): 74 s on 16 vCPUs (AMD EPYC).", "r²SCAN single point with band energies, 2 runs (12 atoms, 245 k-points, spin-polarised): 19 s (bands at 48 k-points) and 44 s (bands at 73 k-points) on 16 vCPUs.", "r²SCAN single point with band energies (12 atoms, 36 k-points, bands at 16 k-points, spin-polarised): 64 s on 4 vCPUs (Intel Xeon).", "r²SCAN+SOC single point with band energies (12 atoms, 36 k-points, bands at 16 k-points): 52 s on 16 vCPUs (Intel Xeon).", "Together these used 2.7 vCPU-hours."]}}